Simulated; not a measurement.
{"formula": "RbCoH3", "space_group": "P6_3/mmc", "property": "plasma frequency and Fermi velocity", "method": {"name": "r²SCAN", "program": "The DFT code and BoltzTraP2 26.3.1", "known_error": "In our tests on 28 metals, its plasma frequencies missed the measured ones by 13% in the median and were mostly too high, most of all in the magnets Fe and FeSn, at 1.7 and 2.6 times the measured."}, "notes": ["These are the figures of the magnetic order that is given, and can change much with that order.", "The remaining notes are on the crystal's structure and ground state.", "r²SCAN can give a metal moments that are too large, or that the real one lacks, and can choose the wrong order."], "caution": "Some of these results are doubtful; see the notes after them.", "values": {"plasma_frequency_eV": null, "rms_fermi_velocity_1e5_m_per_s": null, "resistivity_times_mean_free_path_1e-16_ohm_m2": null}, "structure": {"cell": {"a": 5.86, "c": 4.589}, "sites": [["Rb", "2c", "1/3", "2/3", 0.25], ["Co", "2a", 0, 0, 0], ["H", "6h", 0.8789, 0.7578, 0.25]], "relaxed_in": "r²SCAN", "starting_structure": "a calculated one, made by putting other elements into a structure from the Materials Project or the Crystallography Open Database and relaxing it with the learned potential PET-OMat"}, "ground_state": {"method": "r²SCAN", "program": "dft", "energy_above_hull_meV_per_atom": 0, "magnetic_order": "antiferromagnetic", "kind_of_order_is_decided_in_this_method": false}, "notes_on_the_results": {"notes": ["The sums over the Fermi surface are at 300 K, without spin–orbit coupling. The plasma frequency is Drude's, unscreened. All electrons are taken to have one mean free path λ, which isn't calculated. Correlations that make electrons heavier are left out. The figures below failed a check, so they are only a guide, and aren't given as values.", "The plasma frequency is 0.24 eV in the ab plane and 2.47 along c, with a root mean square of 1.44. The root-mean-square velocity is 4.43 × 10⁵ m/s. On their own k-mesh, these sums have 0.055 states per eV and atom at the Fermi level.", "The resistivity times λ is 2400 × 10⁻¹⁶ Ω m² in the ab plane and 40.7 along c, with a harmonic mean of 118. A product of over 999 isn't given as a value, since it is only rough, and the k-mesh's noise can make it far too low.", "These figures aren't settled: between the two densest k-meshes that were used, the lowest, the middle and the highest plasma frequency differ by 0.10, 0.12 and 0.28 eV, and their root mean square by 10%.", "A check of the slopes at some points suggests that the interpolation makes the plasma frequency about 5% too low.", "The remaining notes are on the crystal's structure and ground state.", "The ground state's bands, in r²SCAN, touch or overlap only slightly, and that functional can close a real gap."]}, "run_times": {"this_property": ["r²SCAN single point with band energies, 40 runs (20 atoms, 550 k-points, spin-polarised): from 16 s (bands at 60 k-points) to 3.1 min (bands at 878 k-points) on 16 vCPUs, summing to 53 min.", "BoltzTraP2, band interpolation and Boltzmann transport, 5 runs (20 atoms, 8 bands): from 3 s (60 irreducible k-points) to 31 s (2,310 irreducible k-points) on 4 vCPUs (AMD EPYC), summing to 47 s.", "BoltzTraP2, band interpolation and Boltzmann transport, 2 runs (20 atoms, 8 bands): 2.6 min (6,080 irreducible k-points) and 21 min (16,679 irreducible k-points) on 32 vCPUs.", "Together these used 27 vCPU-hours."]}}